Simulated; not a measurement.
{"film": "amorphous SiBCN with 8% H", "gas": "Ar", "method": "Plane-wave PAW DFT in VASP 6.6.1, at Γ, in fixed periodic cells with one neutral molecule or atom of the gas. The learned potential PET-MAD-S 1.6, with D3, proposed the sites and paths, and chose the optimiser's steps. Any structure here was then relaxed on r²SCAN+rVV10's own forces, with a cutoff of 400 eV and VASP's standard PAW datasets for most non-metals. Those settings also gave the vibrations, and leave multiple bonds such as N₂'s about 1% too long. Energies are single points at those structures, with more accurate datasets and a cutoff of 600 eV, in r²SCAN+rVV10, rev-vdW-DF2, PBE0-D3(BJ) and r²SCAN. The last lacks long-range dispersion, and any of them may prefer another site or path than the first's. Spin is assumed to be absent. Energies have no zero-point or thermal term, unless they say so.", "cells": "The film is modelled by 5 periodic cells, with no surface, which were chosen from 12 for a low energy and a wide gap. Each was built from chosen groups, with no dangling bond, by Wooten, Winer and Weaire's bond switching on our own rough springs, at a chosen 2.3 g/cm³, so its chemistry is assumed, and a deposited film has more defects. The learned potential PET-MAD-S 1.6 then relaxed each, with or without a brief anneal, and kept whichever of 20 or more local disturbances lowered it, and r²SCAN+rVV10 relaxed it to zero stress. Relaxing them broke a few bonds in four of the five, so their gaps may be those of defects. This case tried 5 of them, with their atoms relaxed again in VASP.", "check_against_measurements": "This case has no verdict of its own. r²SCAN+rVV10's medians, with zero-point energy, were compared with measurements by marks that were set beforehand. Plain, melt-quenched amorphous SiO₂ passes, against silica glass. For He, Ne, H₂, O₂, Ar and N₂ the barriers to diffusion are off by 0.11 eV (14%) on average, and the permeabilities, at 200 to 1,000 °C, by a factor of 5. With Kr too, the permeabilities' activation energies are off by 0.16 eV (19%). Ar's barriers are too high, and O₂'s and N₂'s too low. SiO₂ of ordinary density that was built by bond switching is too open: its permeabilities are about 30 times too high, and their activation energies just miss their mark of 25%. A looser set of four barriers to diffusion, whose real films may differ from these cells, is off by 44%, and misses its mark of 35%. He's in amorphous ZrSiO₄ is within 1%, and water's is too low by under 10% in SiO₂ and by about a quarter in porous SiCOH, but H₂'s in hydrogenated carbon is six times too high. Against membranes that probably have pores or defects, with no mark, the activation energies of He and H₂ in SiC:H are six to eight times too high, and in the most methylated SiCOH, He's is about 20% too high and CO₂'s a third of the measured one. So a deposited film may pass a gas far more easily than these cells do.", "known_errors": "These are of the barrier to permeation in r²SCAN+rVV10, with percentages of the values' mean size. A case's cells scatter by 0.42 eV (37%) on average, as a standard deviation, so a median of five is itself rough. In cells of 22 films, nearly all of light elements, eight k-points or single points in a second code (our DFT code) each moved it by under 0.01 eV (under 1%) on average. Relaxing at the final settings moved it by 0.02 eV (1%), mostly through one cell that fell by a fifth. In the learned potential, eight copies of the cell with one molecule lowered it by 0.04 eV (3%) on average, and by up to 0.12 eV, in the 20 that converged. A harder search from another seed gave the same value, to 0.03 eV, in 24 of 28 cells, a lower one in two, a higher one in one, and no path in one. ", "film_alone": {"atoms_in_a_cell": {"Si": 28, "B": 24, "N": 54, "C": 8, "H": 10}, "density_g_per_cm3": 2.39, "median_gap_at_Γ_eV": {"r²SCAN+rVV10": 2.67, "rev-vdW-DF2": 2.27, "PBE0-D3(BJ)": 4.09, "r²SCAN": 2.69}}, "definitions": "A cell's path is the lowest that was found on which the gas can go on without end, in any one direction, through the periodic film. A window is a narrow place between two voids, and a top is a maximum of the energy along a path. The barrier to permeation is the highest top's energy minus the free gas's, and is negative where the whole path lies below that. The barrier to diffusion is that top's energy minus the cell's lowest site's, for a gas that has come to equilibrium among the sites. The gas has to stay whole, with no new covalent bond, though it may bind to a metal's ion, and H₂O, NH₃, HF and H₂ to any cation. Nothing here includes pinholes, cracks, grain boundaries, pores wider than a cell or transport after a reaction, any of which can carry far more in a real film. The potential searched the windows, dropping any hop in which the gas reacts, and it alone shows that a path joins up. DFT converged those of its tops that could be the highest, and their rivals, and then relaxed to both sides of the highest. A ring is a loop of the film's bonds at that top. The gas is followed in straight lines from the top to the minima on both sides, and may cross the smallest ring well before or after the top, which counts only if that ring is still whole. A larger ring is also named if one was found around the gas at the top. A top's lowest vibration is taken for the one along the path, and is left out. The gas's vibrations are harmonic, with the film held. One whose force constant is negative or under 0.05 eV/Å² is listed as soft, and is raised to that wherever it's used. The film's strain energy is that of its atoms as they stand, with the gas taken away, minus the relaxed film's. Two of the film's atoms count as bonded up to 0.33 Å beyond their covalent radii's sum, but not a metal to a metal, Si or Ge, nor two cations that only share an edge. A bond is listed as broken or made only if their distance also changes by more than 0.5 Å.", "cells_with_a_value": 5, "median_barrier_to_permeation_eV": {"r²SCAN+rVV10": 1.52, "rev-vdW-DF2": 1.64, "PBE0-D3(BJ)": 1.45, "r²SCAN": 1.76}, "methods_with_dispersion_agree_on_that": {"on_the_sign": true, "spread_eV": 0.19, "as_a_percent_of_r²SCAN+rVV10's": 12}, "median_barrier_to_diffusion_eV": {"r²SCAN+rVV10": 1.81, "rev-vdW-DF2": 1.9, "PBE0-D3(BJ)": 1.69, "r²SCAN": 1.78}, "r²SCAN+rVV10's_medians_with_the_gas's_zero-point_energy_eV": {"permeation": 1.54, "diffusion": 1.82}, "rough_permeability": {"about": "By transition-state theory at each cell's highest top alone: (kT/h) × (q_top/q_gas) × exp(−E/kT) × L²/(3V) ÷ RT. E is the barrier to permeation with no zero-point energy, L the path's repeat and V the cell's volume. q_top is the partition function of the gas's vibrations there, less the lowest, and q_gas the free ideal gas's in a unit volume, both from the bottoms of their wells. Every method takes r²SCAN+rVV10's vibrations. For a dilute gas, the flux through a film is this times the difference in pressure, divided by the thickness. It leaves out other paths and tops, tunnelling, the film's own motion and any change in the film on heating. It's therefore uncertain by a power of ten at best, and by many where the barrier is high, the film is cold or the cells differ. At 25 °C the median cell's lowest site would be half full at about 1e5 Pa, above which the gas isn't dilute and this may not hold.", "median_log10_of_mol_per_m_s_Pa": {"25 °C": {"r²SCAN+rVV10": -40.2, "rev-vdW-DF2": -42.3, "PBE0-D3(BJ)": -39.0, "r²SCAN": -44.3}, "200 °C": {"r²SCAN+rVV10": -30.6, "rev-vdW-DF2": -31.9, "PBE0-D3(BJ)": -29.8, "r²SCAN": -33.2}, "400 °C": {"r²SCAN+rVV10": -25.7, "rev-vdW-DF2": -26.6, "PBE0-D3(BJ)": -25.2, "r²SCAN": -27.5}}, "r²SCAN+rVV10's_in_each_cell": {"25 °C": [-40.2, -25.7, -55.2, -87.4, -38.3], "200 °C": [-30.6, -21.4, -40.1, -60.5, -29.4], "400 °C": [-25.7, -19.1, -32.4, -46.8, -24.8]}}, "by_cell": {"cell 1": {"search": "The potential tried 71 windows and relaxed 6 hops among 37 sites, in 6,063 force calls. The path repeats after 11.1 Å. DFT was run at 1 of its 4 tops, and at 0 of rival paths.", "highest_top": {"energy_above_the_free_gas_eV": {"r²SCAN+rVV10": 1.52, "rev-vdW-DF2": 1.64, "PBE0-D3(BJ)": 1.45, "r²SCAN": 1.76}, "r²SCAN+rVV10": {"it_is": "a converged saddle", "zero-point_energy_above_the_free_gas's_eV": 0.03, "gas's_wavenumbers_per_cm": [150, 290], "nearest_contacts_Å": "Ar···H 2.27, Ar···N 2.60, Ar···N 2.65, Ar···N 2.75, Ar···N 2.84, Ar···Si 2.87", "gas's_Bader_charge": -0.03, "from_its_centre_to_the_untouched_film's_nearest_atom_Å": 1.98, "film's_largest_move_Å": "H 0.52", "film's_strain_energy_eV": 0.47, "film's_bonds_changed": "none", "film's_atoms_within_4_Å_of_that_centre": "H 1.72 -0.20 -1.46; N 1.56 1.58 1.34; N -1.58 -1.53 -1.49; N -2.67 -0.12 0.64; N 2.64 -0.04 -1.06; Si -2.32 -1.69 0.03; Si 2.68 1.32 0.07; B -1.96 -0.47 -2.36; N -1.30 -2.70 0.93; H -1.44 2.39 1.52; N -0.83 3.07 1.06; B -3.28 0.71 -0.35; B -2.81 0.00 2.08; Si 1.50 1.04 3.02; Si 0.71 3.00 1.73; N -2.04 -0.88 2.89; N 0.64 -0.33 3.59; H 2.06 -2.17 -2.13; C -3.12 0.44 -1.90; H 0.99 -1.25 3.33"}}, "barrier_to_diffusion_eV": {"r²SCAN+rVV10": 1.81, "rev-vdW-DF2": 1.9, "PBE0-D3(BJ)": 1.69, "r²SCAN": 1.78}, "the_step_across_that_top_in_r²SCAN+rVV10": {"gas's_move_Å": 5.4, "film's_largest_move_Å": 0.3, "smallest_ring_found_that_the_gas_passes_through": "Si₈B₃N₁₁", "top_above_the_minima_on_its_two_sides,_at_the_relaxations'_settings_eV": [1.78, 1.39]}}, "cell 2": {"search": "The potential tried 71 windows and relaxed 15 hops among 15 sites, in 7,351 force calls. The path repeats after 11.1 Å. DFT was run at 3 of its 4 tops, and at 0 of rival paths.", "highest_top": {"energy_above_the_free_gas_eV": {"r²SCAN+rVV10": 0.67, "rev-vdW-DF2": 0.8, "PBE0-D3(BJ)": 0.66, "r²SCAN": 0.91}, "r²SCAN+rVV10": {"it_is": "a converged saddle", "zero-point_energy_above_the_free_gas's_eV": 0.02, "gas's_wavenumbers_per_cm": [110, 240], "nearest_contacts_Å": "Ar···H 1.91, Ar···H 2.61, Ar···Si 2.80, Ar···N 2.91, Ar···N 2.93, Ar···N 2.99", "gas's_Bader_charge": -0.01, "from_its_centre_to_the_untouched_film's_nearest_atom_Å": 1.71, "film's_largest_move_Å": "H 0.22", "film's_strain_energy_eV": 0.17, "film's_bonds_changed": "none", "film's_atoms_within_4_Å_of_that_centre": "H -0.72 0.30 1.74; H 1.94 -1.73 0.30; Si -0.38 -0.03 -2.78; N -1.06 0.58 2.64; N -0.29 -1.75 -2.33; N 1.93 -2.20 -0.60; B 2.53 0.43 -1.62; N 0.67 2.96 -0.43; N -2.12 0.50 -2.28; Si 0.45 -2.91 -1.19; H -1.08 -2.93 0.63; C 1.47 0.53 -2.78; B 2.03 2.52 -0.03; N 2.82 1.49 -0.69; N 0.04 2.80 1.89; B -0.23 3.40 0.56; B -0.66 1.95 2.90; N -0.41 -3.53 0.15; H 0.69 3.50 -1.31; B 2.90 -1.89 -1.60; Si -2.09 -0.72 3.24; N -2.43 -2.16 2.31"}}, "barrier_to_diffusion_eV": {"r²SCAN+rVV10": 0.98, "rev-vdW-DF2": 1.07, "PBE0-D3(BJ)": 0.93, "r²SCAN": 0.97}, "the_step_across_that_top_in_r²SCAN+rVV10": {"gas's_move_Å": 3.7, "film's_largest_move_Å": 0.8, "smallest_ring_found_that_the_gas_passes_through": "Si₅B₄CN₈", "top_above_the_minima_on_its_two_sides,_at_the_relaxations'_settings_eV": [0.95, 0.05]}}, "cell 3": {"search": "The potential tried 71 windows and relaxed 7 hops among 26 sites, in 8,131 force calls. The path repeats after 11.2 Å. DFT was run at 1 of its 2 tops, and at 0 of rival paths.", "highest_top": {"energy_above_the_free_gas_eV": {"r²SCAN+rVV10": 2.39, "rev-vdW-DF2": 2.51, "PBE0-D3(BJ)": 2.32, "r²SCAN": 2.65}, "r²SCAN+rVV10": {"it_is": "a converged saddle", "zero-point_energy_above_the_free_gas's_eV": 0.03, "gas's_wavenumbers_per_cm": [210, 310], "nearest_contacts_Å": "Ar···H 2.17, Ar···H 2.44, Ar···B 2.51, Ar···N 2.51, Ar···N 2.60, Ar···N 2.74", "gas's_Bader_charge": -0.03, "from_its_centre_to_the_untouched_film's_nearest_atom_Å": 1.37, "film's_largest_move_Å": "H 0.80", "film's_strain_energy_eV": 0.88, "film's_bonds_changed": "none", "film's_atoms_within_4_Å_of_that_centre": "H -1.51 0.33 1.52; H 0.53 2.03 -1.26; B 2.04 -1.44 0.28; N -1.95 1.14 1.10; N 2.44 -0.43 -0.78; N -1.41 -2.16 -0.93; N 1.36 2.33 -0.76; C 0.99 -2.66 0.13; B -0.06 -2.69 -1.12; B -2.98 0.57 0.14; N -2.67 -0.08 -1.46; B -2.10 -1.31 -1.87; Si 2.75 1.36 -0.97; Si -1.27 2.44 1.95; N 2.76 -1.32 1.51; N 0.12 1.83 2.90; N -1.21 -2.75 1.76; H -0.07 0.98 3.44; B 0.15 -3.25 1.54; Si 1.09 3.60 0.34; Si -1.90 -3.26 0.24; N -3.62 -0.58 0.95; N -0.54 3.67 1.00; B 3.51 -0.05 1.55"}}, "barrier_to_diffusion_eV": {"r²SCAN+rVV10": 2.73, "rev-vdW-DF2": 2.85, "PBE0-D3(BJ)": 2.63, "r²SCAN": 2.76}, "the_step_across_that_top_in_r²SCAN+rVV10": {"gas's_move_Å": 11.0, "film's_largest_move_Å": 0.0, "smallest_ring_found_that_the_gas_passes_through": "Si₃B₄CN₆", "top_above_the_minima_on_its_two_sides,_at_the_relaxations'_settings_eV": [2.75, 2.76]}}, "cell 4": {"search": "The potential tried 72 windows and relaxed 20 hops among 25 sites, in 11,466 force calls. The path repeats after 10.5 Å. DFT was run at 2 of its 7 tops, and at 0 of rival paths.", "highest_top": {"energy_above_the_free_gas_eV": {"r²SCAN+rVV10": 4.29, "rev-vdW-DF2": 4.2, "PBE0-D3(BJ)": 4.19, "r²SCAN": 4.57}, "r²SCAN+rVV10": {"it_is": "a converged saddle", "zero-point_energy_above_the_free_gas's_eV": 0.04, "gas's_wavenumbers_per_cm": [260, 390], "nearest_contacts_Å": "Ar···H 2.07, Ar···B 2.19, Ar···H 2.40, Ar···N 2.45, Ar···N 2.49, Ar···N 2.50", "gas's_Bader_charge": -0.05, "from_its_centre_to_the_untouched_film's_nearest_atom_Å": 1.73, "film's_largest_move_Å": "N 0.61", "film's_strain_energy_eV": 1.25, "film's_bonds_changed": "none", "film's_atoms_within_4_Å_of_that_centre": "H 0.96 0.23 -1.82; B 1.53 1.02 1.18; H -0.67 -2.30 0.13; N 1.12 -0.01 2.17; N -2.31 -0.44 -0.82; N 0.38 -0.32 -2.45; Si -1.32 -0.06 -2.22; N 0.77 2.25 1.06; Si 0.41 -1.62 2.10; N -0.94 -2.28 1.11; B 0.61 2.80 -0.28; N -1.65 1.62 -1.85; N 1.64 -2.37 1.10; N 1.53 2.38 -1.28; N 2.85 1.13 0.60; Si -2.82 1.23 -0.58; B 2.72 1.69 -0.80; H 2.53 -1.87 1.20; B 0.29 2.70 2.34; B -3.44 -1.32 -0.86; N -0.46 3.71 -0.66; N -3.11 2.02 1.00; Si -2.62 -2.44 1.39; H -0.28 -3.80 1.02"}}, "barrier_to_diffusion_eV": {"r²SCAN+rVV10": 4.45, "rev-vdW-DF2": 4.28, "PBE0-D3(BJ)": 4.3, "r²SCAN": 4.45}, "the_step_across_that_top_in_r²SCAN+rVV10": {"gas's_move_Å": 6.3, "film's_largest_move_Å": 0.6, "smallest_ring_found_that_the_gas_passes_through": "Si₄B₃N₇", "top_above_the_minima_on_its_two_sides,_at_the_relaxations'_settings_eV": [3.1, 2.99]}}, "cell 5": {"search": "The potential tried 72 windows and relaxed 14 hops among 31 sites, in 10,286 force calls. The path repeats after 11.0 Å. DFT was run at 1 of its 2 tops, and at 0 of rival paths.", "highest_top": {"energy_above_the_free_gas_eV": {"r²SCAN+rVV10": 1.41, "rev-vdW-DF2": 1.48, "PBE0-D3(BJ)": 1.35, "r²SCAN": 1.67}, "r²SCAN+rVV10": {"it_is": "a converged saddle", "zero-point_energy_above_the_free_gas's_eV": 0.02, "gas's_wavenumbers_per_cm": [110, 290], "nearest_contacts_Å": "Ar···H 2.22, Ar···B 2.58, Ar···N 2.66, Ar···N 2.70, Ar···B 2.85, Ar···H 2.90", "gas's_Bader_charge": -0.03, "from_its_centre_to_the_untouched_film's_nearest_atom_Å": 1.71, "film's_largest_move_Å": "H 0.72", "film's_strain_energy_eV": 0.48, "film's_bonds_changed": "none", "film's_atoms_within_4_Å_of_that_centre": "H -1.66 1.08 1.00; B 0.23 1.75 1.89; N 0.50 -1.51 -2.13; N -1.27 1.61 1.76; B -0.76 -2.12 -1.75; H 2.23 1.17 -1.44; N 1.49 1.36 -2.10; N 0.91 0.75 2.69; Si 0.78 0.02 -2.91; N -0.07 -1.97 2.29; C 1.64 -2.83 0.18; Si -0.15 -0.55 3.24; N -2.03 -1.58 -2.28; Si 1.90 -2.39 -1.58; N -0.78 0.64 -3.41; N -0.74 -3.42 -0.93; C 0.82 3.17 1.71; Si 1.63 -2.64 2.05; B -1.71 1.33 3.10; B 0.50 -3.82 -0.15; B 1.29 2.83 -2.30; N -1.25 3.79 -0.23"}}, "barrier_to_diffusion_eV": {"r²SCAN+rVV10": 1.71, "rev-vdW-DF2": 1.76, "PBE0-D3(BJ)": 1.62, "r²SCAN": 1.75}, "the_step_across_that_top_in_r²SCAN+rVV10": {"gas's_move_Å": 11.0, "film's_largest_move_Å": 1.5, "smallest_ring_found_that_the_gas_passes_through": "Si₅B₂C₂N₅", "larger_ring_found_around_the_gas_at_the_top": "Si₄B₄C₂N₆", "top_above_the_minima_on_its_two_sides,_at_the_relaxations'_settings_eV": [1.75, 1.72]}}}, "notes_on_the_results": {"doubts": ["At cell 1's lowest site, the film has settled 0.04 eV below its first form, even with the gas taken out, so that energy counts from the settled film."]}, "run_times": ["r²SCAN+rVV10 relaxation and vibrations of the free gas, in VASP (1 atoms): 98 s on 16 vCPUs (Intel Xeon).", "single points in r²SCAN+rVV10, then rev-vdW-DF2, then r²SCAN, then PBE0-D3(BJ), in VASP, 17 runs (1 to 125 atoms): 177 to 1,662 s each on 16 vCPUs (AMD EPYC, Intel Xeon).", "r²SCAN+rVV10 relaxation of the film alone, in VASP, 9 runs (124 atoms): 172 to 492 s each on 16 vCPUs (AMD EPYC, Intel Xeon).", "the search for sites and paths with the learned potential PET-MAD-S 1.6, 5 runs (125 atoms): 951 to 2,493 s each on 16 vCPUs (AMD EPYC, Intel Xeon).", "r²SCAN+rVV10 relaxation of the gas at a site, in VASP, 13 runs (125 atoms): 170 to 600 s each on 16 vCPUs (AMD EPYC, Intel Xeon).", "r²SCAN+rVV10 search for the saddle at a top, in VASP, 8 runs (125 atoms): 287 to 662 s each on 16 vCPUs (AMD EPYC, Intel Xeon).", "r²SCAN+rVV10 relaxations from both sides of the highest top, in VASP, 5 runs (125 atoms): 922 to 1,911 s each on 16 vCPUs (AMD EPYC, Intel Xeon).", "single points in r²SCAN+rVV10, in VASP, 10 runs (124 atoms): 168 to 400 s each on 16 vCPUs (AMD EPYC, Intel Xeon).", "r²SCAN+rVV10 vibrations of the gas in the held film, in VASP, 10 runs (125 atoms): 295 to 528 s each on 16 vCPUs (AMD EPYC, Intel Xeon)."]}